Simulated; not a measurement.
{"material": "amorphous SiO₂/largely crystalline HfO₂ with an oxide layer of 50% B and 50% Ca", "family": "dipole layers between amorphous silica and largely crystalline hafnia", "design": {"dopant": "Ca", "codopant": "B", "share": 50}, "added_cations_1e14_per_cm2": {"B": 3.63, "Ca": 3.63}, "method": "Learned potentials made this structure. NEP89 quenched the two films, and PET-MAD relaxed them, and then, with every mass set to 25 u, melted the middle of the stack at 5000 K, held it at 3200 K for 4.5 ps, cooled it to 1400 K in 9 ps and then to 100 K, and relaxed it. r²SCAN at 500 eV (PAW, Γ point, dipole correction) then relaxed it for up to 12 steps, towards 0.12 eV/Å. Atoms tagged 0 stayed where the potentials put them, and those tagged 2 moved as one body. The undoped stacks' and crystalline oxides' values were calculated beforehand in the DFT code, with the same PAW files. A threshold shift is the vacuum step of a blank, which is the same stack with a layer of HfO₂, less this stack's.", "check_against_measurements": "This method missed its check: for six elements, differences between mean shifts were 0.32 V off, where 0.25 was allowed and predicting no change gives 0.44. That supports a large change's direction, and not its size. The other quantities are unchecked. No measured shift was compared for B. No measured shift was compared for Ca.", "limits": "There is no silicon channel, gate metal or fixed charge, and the layer was put at the interface by hand. The potentials have no explicit long-range electrostatics. PET-MAD's energies favour large dipoles more than r²SCAN's do, so it probably exaggerates differences between layers. The slab's free faces can set its gap. The melt's height is fixed by an assumed volume for each oxide, which the added thickness mostly repeats.", "note": "This is one small glass. Its step scatters from glass to glass by 0.6 to 1.2 V, depending on the layer, so only the mean of many is a prediction. A state's shares are as the DFT code divides it among the atoms, and another division would give other shares.", "zero_of_the_shifts": "The blank only adds HfO₂ to HfO₂, which should shift nothing, yet its vacuum step lies 0.26 ± 0.05 V from that of the stack with no layer, for an unknown cause. So the zero of these shifts is unsure by about that much, and those from the blank were mostly more negative than the measured ones.", "threshold_shift_of_all_cells_V": {"mean": -0.657, "standard_error": 0.076, "cells": 128, "mean_from_the_stack_with_no_layer": -0.392}, "r2SCAN": {"vacuum_step_hafnia_less_silica_eV": -1.025, "slab_gap_eV": 4.202, "highest_filled_state_shares": {"Si": 0.0, "O": 0.94, "Hf": 0.05, "B": 0.0, "Ca": 0.01}, "lowest_empty_state_shares": {"Si": 0.0, "O": 0.38, "Hf": 0.6, "B": 0.01, "Ca": 0.01}, "threshold_shift_V": -0.669, "largest_force_left_eV_per_angstrom": 0.119, "dopants": {"B": {"effective_coordination_number": 2.96, "oxygen_bond_angstrom": 1.371, "share_of_its_oxygens_on_Si": 0.25, "share_of_its_oxygens_on_Hf": 0.75}, "Ca": {"effective_coordination_number": 5.54, "oxygen_bond_angstrom": 2.401, "share_of_its_oxygens_on_Si": 0.55, "share_of_its_oxygens_on_Hf": 0.65}}, "Si_O_Si_bridges": 42, "oxygens_on_one_Si": 12, "O_O_bonds": 0}, "structure_from_the_learned_potentials": {"cell_angstrom": [10.5, 10.5, 28.0], "elements": "Si O O O O O Si O O O O O Si Si O Si O O O Si O O O Si O Si Si Si O O Si Si O Si Si Si O O O Si Si O Si O O Si O O O O O Si O Si O O O O Si O Si O Si O O O O O O O O O O O O O O O Hf Hf O O O O O Hf Hf Hf Hf O O O O O O O Hf O Hf Hf O Hf O Hf Hf O O O O O Hf O O O O O O Hf O O O Hf O O Hf Hf O Hf O O Hf O Hf Hf O Hf O O O O O O Hf Hf B O O O Ca O O O Ca Ca B O O Ca O B O B", "tags": "110111110011111110000100100001110110001000001000001010101010001011100111111222121221212111212211212222212221112112122112121111122212212211122211111111111111111111", "positions_angstrom": [[9.977, 1.13, 11.397], [1.374, 5.665, 12.816], [5.498, 1.942, 7.572], [5.121, 8.039, 11.821], [6.716, 0.046, 13.415], [3.558, 7.48, 9.88], [2.407, 6.589, 9.222], [9.799, 6.862, 13.897], [8.62, 5.064, 6.472], [3.021, 6.167, 7.778], [3.444, 1.044, 12.192], [8.518, 1.468, 12.151], [4.764, 8.432, 10.27], [6.85, 1.388, 12.48], [3.893, 5.672, 12.266], [9.356, 3.688, 15.244], [5.57, 6.733, 14.005], [2.45, 4.68, 5.569], [6.457, 4.384, 7.801], [3.416, 8.642, 6.033], [3.221, 0.674, 7.212], [8.231, 5.942, 9.095], [1.993, 8.897, 6.829], [6.089, 3.212, 6.75], [9.47, 6.706, 17.006], [8.752, 9.887, 7.094], [2.376, 6.126, 6.263], [6.188, 8.374, 7.584], [5.011, 3.895, 5.746], [3.811, 1.831, 9.694], [2.463, 5.014, 11.825], [4.369, 0.891, 10.884], [9.232, 0.253, 5.795], [8.442, 6.365, 10.684], [10.27, 5.613, 12.971], [0.744, 7.982, 7.356], [3.233, 3.182, 7.565], [9.786, 8.64, 7.267], [1.074, 7.478, 8.887], [7.53, 5.58, 7.588], [8.826, 3.444, 6.373], [0.48, 1.343, 7.412], [0.002, 1.269, 5.852], [3.533, 9.895, 5.003], [2.146, 5.377, 10.265], [3.462, 3.5, 5.965], [7.404, 2.807, 5.902], [4.726, 8.61, 6.966], [8.807, 0.345, 8.413], [3.287, 2.171, 5.058], [1.715, 7.622, 15.57], [3.953, 1.818, 8.114], [0.722, 1.477, 12.386], [2.821, 0.724, 5.606], [2.484, 3.427, 12.063], [9.991, 2.781, 5.446], [5.946, 1.189, 11.136], [9.069, 2.975, 7.915], [4.396, 7.054, 12.975], [6.768, 6.92, 7.166], [9.789, 1.638, 8.472], [0.836, 6.633, 6.425], [2.24, 1.996, 12.812], [7.237, 9.408, 6.92], [4.198, 9.922, 10.274], [10.176, 1.953, 10.009], [9.707, 5.602, 11.433], [3.229, 7.18, 5.352], [1.272, 0.677, 5.092], [8.798, 7.995, 10.875], [7.217, 6.082, 11.684], [6.014, 8.387, 9.221], [8.934, 5.359, 19.195], [4.887, 9.522, 16.933], [10.377, 9.984, 15.058], [10.105, 5.309, 22.948], [2.048, 5.314, 22.987], [7.616, 3.566, 21.179], [2.527, 5.406, 17.71], [0.9, 0.059, 22.568], [8.902, 10.391, 17.557], [10.142, 3.558, 20.991], [2.049, 8.808, 22.987], [6.693, 10.06, 18.676], [4.85, 5.32, 22.929], [4.831, 0.243, 18.786], [3.48, 8.813, 21.453], [2.815, 8.73, 17.298], [10.404, 6.989, 18.845], [2.627, 0.265, 17.847], [4.851, 1.82, 22.931], [8.145, 3.386, 17.679], [10.142, 7.06, 20.991], [4.891, 7.065, 20.971], [3.366, 1.867, 19.32], [3.94, 6.916, 17.198], [8.733, 5.316, 21.475], [6.137, 1.91, 19.483], [8.733, 1.816, 21.475], [0.9, 7.061, 22.57], [7.618, 7.068, 21.18], [6.141, 0.068, 22.563], [4.85, 8.818, 22.927], [4.881, 3.38, 18.704], [0.902, 3.56, 22.57], [2.362, 0.06, 21.169], [4.89, 3.564, 20.974], [3.724, 5.341, 19.331], [9.213, 2.062, 15.02], [1.82, 7.307, 18.413], [6.143, 3.567, 22.562], [6.328, 2.616, 13.348], [3.484, 3.788, 17.264], [7.29, 5.318, 22.992], [8.991, 1.849, 19.388], [2.365, 3.564, 21.172], [10.105, 8.817, 22.947], [7.51, 1.472, 18.038], [2.951, 9.536, 15.32], [2.052, 1.81, 22.987], [6.055, 5.017, 18.394], [6.143, 7.068, 22.56], [5.259, 1.788, 17.324], [3.978, 8.769, 19.206], [6.861, 9.183, 16.893], [10.112, 8.042, 15.501], [10.426, 3.765, 16.492], [3.482, 1.813, 21.455], [7.293, 1.82, 22.997], [7.614, 0.07, 21.181], [5.104, 6.897, 18.828], [7.29, 8.819, 22.993], [3.481, 5.315, 21.455], [10.041, 3.436, 18.689], [2.362, 7.063, 21.168], [8.732, 8.819, 21.474], [0.235, 8.908, 17.545], [0.895, 5.025, 18.767], [3.133, 7.867, 13.592], [4.889, 0.066, 20.974], [10.11, 1.81, 22.944], [10.141, 0.057, 20.988], [7.835, 5.417, 17.42], [8.548, 0.177, 14.534], [9.621, 9.445, 18.189], [10.008, 10.074, 10.897], [9.857, 4.246, 13.772], [2.466, 1.943, 14.394], [4.764, 1.021, 15.15], [7.102, 0.559, 16.011], [9.179, 8.674, 19.254], [8.015, 4.662, 15.486], [0.922, 1.374, 15.916], [6.675, 4.775, 13.44], [9.292, 9.105, 11.557], [8.978, 9.348, 12.852], [6.79, 7.293, 17.728], [7.19, 8.038, 13.02], [8.088, 8.673, 15.317], [2.602, 8.362, 14.743], [1.121, 2.063, 18.326], [2.273, 1.423, 18.524]]}, "structure_after_r2SCAN": {"cell_angstrom": [10.5, 10.5, 28.0], "elements": "Si O O O O O Si O O O O O Si Si O Si O O O Si O O O Si O Si Si Si O O Si Si O Si Si Si O O O Si Si O Si O O Si O O O O O Si O Si O O O O Si O Si O Si O O O O O O O O O O O O O O O Hf Hf O O O O O Hf Hf Hf Hf O O O O O O O Hf O Hf Hf O Hf O Hf Hf O O O O O Hf O O O O O O Hf O O O Hf O O Hf Hf O Hf O O Hf O Hf Hf O Hf O O O O O O Hf Hf B O O O Ca O O O Ca Ca B O O Ca O B O B", "tags": "110111110011111110000100100001110110001000001000001010101010001011100111111222121221212111212211212222212221112112122112121111122212212211122211111111111111111111", "positions_angstrom": [[10.11, 1.001, 11.304], [1.486, 5.52, 12.738], [5.498, 1.942, 7.572], [5.233, 7.894, 11.71], [6.781, -0.152, 13.127], [3.549, 7.47, 9.871], [2.403, 6.577, 9.21], [9.813, 6.691, 13.638], [8.62, 5.064, 6.472], [3.021, 6.167, 7.778], [3.663, 1.004, 12.197], [8.64, 1.298, 12.059], [4.788, 8.387, 10.228], [6.949, 1.231, 12.284], [4.029, 5.49, 12.15], [9.42, 3.554, 14.958], [5.637, 6.628, 13.892], [2.45, 4.68, 5.569], [6.457, 4.384, 7.801], [3.416, 8.642, 6.033], [3.221, 0.674, 7.212], [8.295, 5.882, 9.018], [1.993, 8.897, 6.829], [6.089, 3.212, 6.75], [9.47, 6.56, 16.671], [8.752, 9.887, 7.094], [2.376, 6.126, 6.263], [6.188, 8.374, 7.584], [5.011, 3.895, 5.746], [3.821, 1.796, 9.692], [2.562, 4.894, 11.719], [4.479, 0.845, 10.812], [9.232, 0.253, 5.795], [8.579, 6.26, 10.577], [10.369, 5.453, 12.761], [0.744, 7.982, 7.356], [3.233, 3.182, 7.565], [9.786, 8.64, 7.267], [1.071, 7.465, 8.886], [7.53, 5.58, 7.588], [8.826, 3.444, 6.373], [0.48, 1.343, 7.412], [0.002, 1.269, 5.852], [3.533, 9.895, 5.003], [2.2, 5.319, 10.194], [3.462, 3.5, 5.965], [7.404, 2.807, 5.902], [4.726, 8.61, 6.966], [8.807, 0.345, 8.413], [3.287, 2.171, 5.058], [1.716, 7.47, 15.232], [3.953, 1.818, 8.114], [0.88, 1.291, 12.276], [2.821, 0.724, 5.606], [2.555, 3.299, 11.888], [9.991, 2.781, 5.446], [6.076, 1.133, 10.908], [9.069, 2.975, 7.915], [4.485, 6.915, 12.834], [6.768, 6.92, 7.166], [9.789, 1.638, 8.472], [0.836, 6.633, 6.425], [2.356, 1.904, 12.702], [7.237, 9.408, 6.92], [4.221, 9.872, 10.266], [10.239, 1.932, 9.988], [9.889, 5.486, 11.201], [3.229, 7.18, 5.352], [1.272, 0.677, 5.092], [8.922, 7.886, 10.69], [7.39, 5.938, 11.604], [6.046, 8.379, 9.206], [8.93, 5.198, 18.831], [4.881, 9.356, 16.556], [10.428, 9.848, 14.794], [10.099, 5.142, 22.56], [2.042, 5.148, 22.599], [7.61, 3.4, 20.791], [2.489, 5.227, 17.303], [0.894, -0.108, 22.18], [8.942, 10.268, 17.206], [10.136, 3.392, 20.602], [2.043, 8.641, 22.599], [6.693, 9.91, 18.302], [4.844, 5.154, 22.541], [4.836, 0.09, 18.409], [3.474, 8.646, 21.064], [2.812, 8.57, 16.956], [10.417, 6.826, 18.499], [2.602, 0.106, 17.49], [4.845, 1.653, 22.542], [8.176, 3.233, 17.302], [10.136, 6.894, 20.603], [4.885, 6.898, 20.582], [3.363, 1.708, 18.946], [3.924, 6.733, 16.81], [8.727, 5.15, 21.087], [6.13, 1.757, 19.098], [8.726, 1.65, 21.087], [0.894, 6.894, 22.181], [7.612, 6.902, 20.791], [6.135, -0.098, 22.174], [4.844, 8.651, 22.538], [4.863, 3.231, 18.329], [0.896, 3.393, 22.182], [2.356, -0.106, 20.781], [4.884, 3.397, 20.586], [3.711, 5.164, 18.938], [9.284, 1.925, 14.812], [1.823, 7.126, 18.027], [6.136, 3.401, 22.174], [6.42, 2.431, 13.184], [3.486, 3.633, 16.878], [7.284, 5.151, 22.604], [9.001, 1.691, 19.014], [2.358, 3.397, 20.784], [10.099, 8.65, 22.559], [7.52, 1.329, 17.671], [2.912, 9.415, 14.983], [2.046, 1.643, 22.599], [6.054, 4.844, 18.003], [6.136, 6.901, 22.171], [5.238, 1.625, 16.958], [3.969, 8.598, 18.818], [6.838, 9.01, 16.55], [10.129, 7.9, 15.21], [10.489, 3.716, 16.192], [3.475, 1.646, 21.067], [7.286, 1.653, 22.609], [7.608, -0.097, 20.792], [5.075, 6.704, 18.438], [7.284, 8.653, 22.605], [3.474, 5.149, 21.067], [10.053, 3.291, 18.35], [2.356, 6.897, 20.78], [8.726, 8.652, 21.085], [0.246, 8.747, 17.233], [0.907, 4.882, 18.463], [3.169, 7.722, 13.302], [4.883, -0.1, 20.586], [10.104, 1.643, 22.555], [10.134, -0.11, 20.6], [7.84, 5.265, 17.072], [8.614, 0.057, 14.295], [9.62, 9.301, 17.848], [10.144, 9.972, 10.728], [9.951, 4.051, 13.48], [2.552, 1.909, 14.277], [4.799, 0.876, 14.814], [7.11, 0.401, 15.695], [9.14, 8.512, 18.88], [8.063, 4.513, 15.136], [0.98, 1.189, 15.665], [6.623, 4.62, 13.246], [9.416, 8.99, 11.366], [9.093, 9.212, 12.653], [6.767, 7.122, 17.356], [7.309, 7.886, 12.852], [8.134, 8.532, 15.023], [2.592, 8.228, 14.425], [1.124, 1.915, 17.987], [2.271, 1.262, 18.17]]}, "run_times": ["melt and quench of 2 cells with the learned potential PET-MAD, 64 runs (162 atoms): 2,116 to 6,489 s each on 4 vCPUs (AMD EPYC, Intel Xeon).", "r²SCAN relaxation, 128 runs (162 atoms): 113 to 1,052 s each on 16 vCPUs (AMD EPYC, Intel Xeon).", "HSE06 single point, 4 runs (162 atoms): 430 to 796 s each on 16 vCPUs (AMD EPYC, Intel Xeon)."]}